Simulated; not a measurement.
{"material": "amorphous SiO₂/largely crystalline HfO₂ with an oxide layer of 75% Sr and 25% Ga", "family": "dipole layers between amorphous silica and largely crystalline hafnia", "design": {"dopant": "Sr", "codopant": "Ga", "share": 25}, "added_cations_1e14_per_cm2": {"Ga": 1.81, "Sr": 5.44}, "method": "Learned potentials made this structure. NEP89 quenched the two films, and PET-MAD relaxed them, and then, with every mass set to 25 u, melted the middle of the stack at 5000 K, held it at 3200 K for 4.5 ps, cooled it to 1400 K in 9 ps and then to 100 K, and relaxed it. r²SCAN at 500 eV (PAW, Γ point, dipole correction) then relaxed it for up to 12 steps, towards 0.12 eV/Å. Atoms tagged 0 stayed where the potentials put them, and those tagged 2 moved as one body. The undoped stacks' and crystalline oxides' values were calculated beforehand in the DFT code, with the same PAW files. A threshold shift is the vacuum step of a blank, which is the same stack with a layer of HfO₂, less this stack's.", "check_against_measurements": "This method missed its check: for six elements, differences between mean shifts were 0.32 V off, where 0.25 was allowed and predicting no change gives 0.44. That supports a large change's direction, and not its size. The other quantities are unchecked. No measured shift was compared for Ga. Measured with Sr alone, in other stacks: the most negative of five caps of unknown dose (Kirsch et al., Applied Physics Letters, 2008), whose shifts were 0.25 to 0.6 V in size (Sivasubramani et al., VLSI Symposium 2007).", "limits": "There is no silicon channel, gate metal or fixed charge, and the layer was put at the interface by hand. The potentials have no explicit long-range electrostatics. PET-MAD's energies favour large dipoles more than r²SCAN's do, so it probably exaggerates differences between layers. The slab's free faces can set its gap. The melt's height is fixed by an assumed volume for each oxide, which the added thickness mostly repeats.", "note": "This is one small glass. Its step scatters from glass to glass by 0.6 to 1.2 V, depending on the layer, so only the mean of many is a prediction. A state's shares are as the DFT code divides it among the atoms, and another division would give other shares.", "zero_of_the_shifts": "The blank only adds HfO₂ to HfO₂, which should shift nothing, yet its vacuum step lies 0.26 ± 0.05 V from that of the stack with no layer, for an unknown cause. So the zero of these shifts is unsure by about that much, and those from the blank were mostly more negative than the measured ones.", "threshold_shift_of_all_cells_V": {"mean": -0.777, "standard_error": 0.074, "cells": 128, "mean_from_the_stack_with_no_layer": -0.512}, "r2SCAN": {"vacuum_step_hafnia_less_silica_eV": -1.606, "slab_gap_eV": 3.927, "highest_filled_state_shares": {"O": 0.92, "Si": 0.02, "Hf": 0.04, "Sr": 0.02, "Ga": 0.0}, "lowest_empty_state_shares": {"O": 0.4, "Si": 0.0, "Hf": 0.6, "Sr": 0.0, "Ga": 0.0}, "threshold_shift_V": -0.393, "largest_force_left_eV_per_angstrom": 0.131, "dopants": {"Ga": {"effective_coordination_number": 3.9, "oxygen_bond_angstrom": 1.835, "share_of_its_oxygens_on_Si": 0.5, "share_of_its_oxygens_on_Hf": 0.38}, "Sr": {"effective_coordination_number": 5.23, "oxygen_bond_angstrom": 2.556, "share_of_its_oxygens_on_Si": 0.62, "share_of_its_oxygens_on_Hf": 0.46}}, "Si_O_Si_bridges": 42, "oxygens_on_one_Si": 12, "O_O_bonds": 0}, "HSE06_on_that_structure": {"vacuum_step_hafnia_less_silica_eV": -1.743, "slab_gap_eV": 4.923}, "structure_from_the_learned_potentials": {"cell_angstrom": [10.5, 10.5, 29.0], "elements": "O O O O Si O O Si O O O Si O O Si O O Si O O O O O O O O O O Si O Si O Si O O Si O Si O O O O Si O Si O O Si O O Si Si Si O O Si O O O O O Si Si O Si Si O Si Si Si O O O O O O O O O O O Hf Hf O Hf Hf O O O O O O O O O O O O O Hf O Hf O Hf O O O Hf O O O O Hf O O O O O Hf O Hf O Hf Hf Hf Hf Hf Hf Hf Hf O O O Hf Hf O O Hf O O O Hf O Hf Sr O Sr Ga Sr O Sr Ga O Sr Sr O O O O O O", "tags": "10111101010011110011001101001001100010001001010101010111000000010100100111211111222121211122212122222212121112221111221211211111212212222222111211111111111111111", "positions_angstrom": [[1.263, 2.116, 9.699], [8.316, 8.392, 5.454], [4.192, 8.049, 15.01], [1.667, 0.919, 12.012], [1.661, 2.366, 11.238], [9.243, 4.929, 12.371], [6.318, 6.711, 5.276], [4.344, 3.52, 10.287], [1.421, 1.264, 5.53], [6.407, 1.006, 10.38], [6.534, 1.057, 5.954], [5.37, 5.598, 5.967], [3.847, 0.237, 10.413], [4.202, 4.876, 9.465], [7.818, 7.126, 10.624], [0.438, 3.119, 11.99], [9.181, 1.003, 5.596], [1.27, 0.757, 8.826], [8.22, 2.509, 11.731], [5.669, 3.429, 11.264], [0.269, 9.429, 5.73], [5.67, 9.144, 5.762], [8.102, 7.236, 12.252], [3.841, 7.359, 9.419], [2.613, 5.385, 7.57], [6.297, 6.655, 10.394], [7.86, 4.992, 8.132], [8.038, 2.604, 7.312], [4.147, 9.644, 14.995], [3.978, 0.631, 5.73], [2.709, 4.539, 6.186], [9.008, 6.272, 9.951], [4.764, 7.183, 10.827], [3.137, 3.019, 6.483], [5.168, 0.045, 8.028], [8.206, 8.943, 8.354], [0.911, 10.054, 9.851], [0.126, 0.5, 6.113], [1.202, 4.577, 5.594], [2.591, 0.856, 7.9], [3.051, 3.191, 11.264], [9.595, 8.329, 7.776], [6.825, 8.054, 6.037], [3.958, 6.315, 11.872], [2.78, 1.459, 6.399], [4.574, 2.374, 9.158], [8.992, 4.563, 5.792], [8.368, 5.911, 13.366], [10.44, 6.802, 5.802], [6.347, 1.374, 12.987], [10.389, 5.257, 6.275], [0.924, 9.992, 11.492], [3.793, 6.082, 8.411], [10.082, 9.853, 12.335], [9.508, 3.738, 9.953], [6.611, 2.139, 11.619], [3.939, 5.173, 5.298], [8.042, 10.459, 7.789], [7.034, 8.044, 7.666], [0.086, 0.824, 7.725], [4.993, 6.322, 7.368], [9.786, 8.22, 6.16], [7.77, 4.099, 6.782], [8.044, 8.675, 9.978], [9.235, 4.966, 9.001], [4.995, 0.831, 9.463], [6.305, 4.276, 6.124], [5.329, 0.082, 6.405], [9.436, 3.561, 11.562], [7.97, 1.132, 6.677], [10.423, 5.112, 7.909], [2.019, 8.87, 11.935], [7.819, 7.918, 16.018], [10.331, 1.979, 17.859], [5.784, 7.09, 23.67], [9.86, 7.014, 20.143], [8.467, 3.26, 15.876], [9.971, 5.514, 17.466], [7.252, 9.829, 18.764], [3.101, 10.229, 16.153], [8.547, 1.838, 21.908], [1.827, 8.835, 23.297], [4.413, 0.087, 22.197], [4.995, 1.69, 17.863], [9.661, 3.588, 22.197], [5.513, 5.578, 19.541], [5.825, 5.333, 21.714], [4.949, 3.525, 19.913], [0.874, 2.772, 15.106], [9.832, 8.945, 17.867], [8.226, 7.084, 23.723], [2.974, 0.086, 23.721], [3.298, 5.337, 21.909], [2.489, 1.701, 18.545], [0.534, 7.088, 23.669], [9.934, 3.624, 20.057], [5.784, 3.586, 23.672], [0.576, 8.834, 21.712], [2.975, 3.586, 23.724], [1.826, 5.336, 23.296], [8.226, 0.086, 23.721], [7.079, 8.835, 23.298], [5.644, 10.24, 15.303], [1.827, 1.834, 23.297], [1.525, 6.978, 18.825], [0.575, 5.337, 21.71], [10.112, 0.176, 19.977], [0.512, 8.647, 19.482], [4.461, 7.13, 20.116], [3.298, 1.838, 21.908], [8.549, 8.836, 21.908], [8.546, 5.337, 21.907], [9.693, 7.303, 16.382], [7.762, 1.95, 19.023], [6.854, 6.932, 19.131], [8.075, 0.338, 16.443], [8.225, 3.588, 23.724], [5.825, 1.828, 21.715], [6.784, 9.369, 16.693], [0.574, 1.827, 21.713], [3.484, 3.461, 17.95], [1.962, 3.932, 19.618], [7.077, 1.834, 23.299], [5.894, 8.621, 19.619], [3.574, 0.043, 18.106], [0.457, 5.414, 19.419], [0.845, 2.218, 19.662], [10.155, 3.55, 16.559], [4.412, 3.587, 22.201], [5.954, 1.753, 19.594], [2.975, 7.086, 23.722], [5.826, 8.834, 21.714], [4.793, 0.046, 20.02], [9.663, 0.087, 22.195], [7.078, 5.336, 23.299], [3.298, 8.836, 21.907], [0.534, 3.588, 23.666], [4.413, 7.088, 22.198], [5.785, 0.087, 23.67], [0.534, 0.086, 23.669], [2.542, 5.493, 14.607], [8.918, 0.499, 18.265], [4.481, 5.262, 17.913], [9.663, 7.087, 22.195], [4.835, 5.966, 13.966], [2.209, 9.545, 19.02], [7.591, 9.815, 12.299], [3.715, 9.707, 11.908], [1.157, 0.324, 14.595], [0.79, 8.032, 15.552], [6.389, 2.24, 15.339], [2.358, 3.867, 15.315], [3.57, 10.323, 13.638], [2.834, 6.988, 16.793], [1.19, 6.893, 13.313], [1.823, 4.3, 17.119], [4.986, 8.935, 17.822], [7.034, 5.264, 13.849], [3.945, 3.175, 15.944], [9.463, 6.403, 14.465], [5.16, 8.624, 11.553]]}, "structure_after_r2SCAN": {"cell_angstrom": [10.5, 10.5, 29.0], "elements": "O O O O Si O O Si O O O Si O O Si O O Si O O O O O O O O O O Si O Si O Si O O Si O Si O O O O Si O Si O O Si O O Si Si Si O O Si O O O O O Si Si O Si Si O Si Si Si O O O O O O O O O O O Hf Hf O Hf Hf O O O O O O O O O O O O O Hf O Hf O Hf O O O Hf O O O O Hf O O O O O Hf O Hf O Hf Hf Hf Hf Hf Hf Hf Hf O O O Hf Hf O O Hf O O O Hf O Hf Sr O Sr Ga Sr O Sr Ga O Sr Sr O O O O O O", "tags": "10111101010011110011001101001001100010001001010101010111000000010100100111211111222121211122212122222212121112221111221211211111212212222222111211111111111111111", "positions_angstrom": [[1.3, 2.111, 9.705], [8.316, 8.392, 5.454], [4.667, 7.824, 14.548], [1.72, 0.91, 12.025], [1.704, 2.346, 11.243], [9.153, 4.849, 12.199], [6.318, 6.711, 5.276], [4.365, 3.53, 10.263], [1.421, 1.264, 5.53], [6.389, 1.028, 10.318], [6.534, 1.057, 5.954], [5.37, 5.598, 5.967], [3.807, 0.319, 10.348], [4.19, 4.907, 9.49], [7.854, 7.126, 10.632], [0.469, 3.122, 11.951], [9.181, 1.003, 5.596], [1.27, 0.757, 8.826], [8.273, 2.398, 11.62], [5.714, 3.47, 11.224], [0.269, 9.429, 5.73], [5.67, 9.144, 5.762], [8.142, 7.207, 12.257], [3.853, 7.392, 9.363], [2.613, 5.385, 7.57], [6.331, 6.615, 10.41], [7.86, 4.992, 8.132], [8.038, 2.604, 7.312], [4.636, 9.412, 14.672], [3.978, 0.631, 5.73], [2.709, 4.539, 6.186], [9.033, 6.274, 9.939], [4.809, 7.238, 10.738], [3.137, 3.019, 6.483], [5.168, 0.045, 8.028], [8.206, 8.943, 8.354], [0.923, 10.056, 9.85], [0.126, 0.5, 6.113], [1.202, 4.577, 5.594], [2.591, 0.856, 7.9], [3.092, 3.194, 11.268], [9.595, 8.329, 7.776], [6.825, 8.054, 6.037], [3.951, 6.425, 11.799], [2.78, 1.459, 6.399], [4.587, 2.419, 9.106], [8.992, 4.563, 5.792], [8.601, 5.897, 13.318], [10.44, 6.802, 5.802], [6.358, 1.444, 12.929], [10.389, 5.257, 6.275], [0.94, 10.0, 11.492], [3.793, 6.082, 8.411], [10.089, 9.86, 12.293], [9.529, 3.682, 9.868], [6.644, 2.138, 11.541], [3.939, 5.173, 5.298], [8.042, 10.459, 7.789], [7.034, 8.044, 7.666], [0.086, 0.824, 7.725], [4.993, 6.322, 7.368], [9.786, 8.22, 6.16], [7.77, 4.099, 6.782], [8.05, 8.668, 9.978], [9.235, 4.966, 9.001], [4.986, 0.869, 9.42], [6.305, 4.276, 6.124], [5.329, 0.082, 6.405], [9.464, 3.482, 11.468], [7.97, 1.132, 6.677], [10.423, 5.112, 7.909], [2.069, 8.897, 11.906], [8.353, 7.703, 15.8], [10.981, 1.593, 17.502], [6.518, 6.784, 23.317], [10.597, 6.676, 19.793], [8.788, 3.048, 15.868], [10.538, 5.335, 17.151], [7.847, 9.613, 18.412], [3.711, 9.876, 15.967], [9.28, 1.532, 21.555], [2.56, 8.529, 22.943], [5.146, -0.22, 21.844], [5.667, 1.395, 17.528], [10.394, 3.282, 21.844], [6.276, 5.266, 19.181], [6.558, 5.027, 21.361], [5.652, 3.21, 19.569], [1.208, 2.714, 14.965], [10.459, 8.68, 17.596], [8.96, 6.778, 23.37], [3.708, -0.22, 23.368], [4.031, 5.031, 21.556], [3.132, 1.391, 18.22], [1.267, 6.782, 23.315], [10.657, 3.346, 19.626], [6.518, 3.28, 23.319], [1.31, 8.528, 21.358], [3.708, 3.28, 23.371], [2.56, 5.03, 22.943], [8.959, -0.221, 23.368], [7.812, 8.529, 22.945], [6.194, 9.946, 14.857], [2.56, 1.528, 22.944], [2.268, 6.723, 18.532], [1.308, 5.031, 21.357], [10.789, -0.114, 19.661], [1.175, 8.329, 19.185], [5.202, 6.804, 19.764], [4.031, 1.531, 21.555], [9.282, 8.529, 21.554], [9.28, 5.031, 21.553], [10.247, 7.099, 16.092], [8.474, 1.658, 18.746], [7.584, 6.656, 18.796], [8.759, 0.056, 16.088], [8.959, 3.282, 23.371], [6.558, 1.522, 21.362], [7.352, 9.195, 16.335], [1.308, 1.521, 21.359], [4.088, 3.206, 17.822], [2.743, 3.544, 19.496], [7.811, 1.528, 22.946], [6.586, 8.303, 19.267], [4.237, -0.254, 17.869], [1.29, 5.081, 19.033], [1.496, 1.866, 19.315], [10.5, 3.332, 16.453], [5.145, 3.281, 21.848], [6.664, 1.429, 19.244], [3.708, 6.78, 23.369], [6.559, 8.528, 21.361], [5.471, -0.263, 19.691], [10.396, -0.219, 21.842], [7.811, 5.03, 22.946], [4.031, 8.53, 21.554], [1.268, 3.282, 23.313], [5.146, 6.782, 21.845], [6.518, -0.219, 23.317], [1.267, -0.22, 23.315], [2.973, 5.346, 14.587], [9.574, 0.165, 17.927], [5.124, 4.983, 17.635], [10.396, 6.781, 21.842], [5.15, 5.602, 13.605], [2.87, 9.263, 18.762], [7.641, 9.827, 12.393], [3.761, 9.714, 11.771], [1.548, 0.065, 14.671], [1.314, 7.924, 15.285], [6.682, 2.184, 15.223], [2.696, 3.738, 15.292], [3.86, 10.235, 13.51], [3.534, 6.904, 16.522], [1.725, 6.734, 13.096], [2.265, 4.061, 17.179], [5.632, 8.625, 17.487], [7.372, 5.278, 14.064], [4.275, 2.948, 15.793], [9.923, 6.308, 14.172], [5.229, 8.696, 11.351]]}, "run_times": ["melt and quench of 2 cells with the learned potential PET-MAD, 64 runs (161 atoms): 2,079 to 7,228 s each on 4 vCPUs (AMD EPYC, Intel Xeon).", "r²SCAN relaxation, 128 runs (161 atoms): 100 to 903 s each on 16 vCPUs (AMD EPYC, Intel Xeon).", "HSE06 single point, 4 runs (161 atoms): 386 to 603 s each on 16 vCPUs (AMD EPYC)."]}